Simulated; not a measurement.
{"formula": "Ag3NSeO3", "space_group": "R3c", "property": "phonon spectrum", "method": {"name": "harmonic phonons by finite displacements in r²SCAN", "program": "The DFT code for the forces and phonopy 4.13 for the dynamical matrices, with our own scripts for the force constants, their interpolation and the sums", "known_error": "In our tests of r²SCAN on insulators without moments, the highest optical frequency at Γ, without any longitudinal shift, was typically 1.3% from the measured one (91 crystals) and the entropy at 298 K 1.2% (62), with nine in ten within about 6 and 4%, but one soft polar mode was 30% too low. Those tests had phonopy's usual interpolation, and not this one, which hasn't been tested against measurement. It's least sure for the softest sound waves, which it can make too stiff or too soft, and so for the displacements, above all in layers, chains or molecules."}, "notes": ["The force constants are from frozen waves at 4 distinct wavevectors, on a superlattice that is at least 12 Å across.", "The LO–TO splitting is from Born charges and ε∞ found by perturbation theory with r²SCAN.", "The optical frequencies at Γ are without the shift of the longitudinal modes.", "The sums over the modes are given whether or not the crystal survives to each temperature, and leave out anharmonicity and thermal expansion.", "An instability between the calculated wavevectors could be missed, as could a weak one to a uniform strain.", "The Debye temperature is that of a Debye spectrum with the same mean frequency, and can lie far from the usual one, which rests on the sound waves.", "Wavevectors q are in the reciprocal axes of the conventional cell.", "The remaining notes are on the crystal's structure and ground state.", "r²SCAN puts Cu's and Ag's filled d levels too high, so such a compound's gap is typically 0.8 to 1.5 eV too narrow, and can close."], "structure": {"cell": {"a": 8.462, "c": 11.555}, "sites": [["Ag", "18b", 0.0609, 0.2614, 0], ["N", "6a", 0, 0, 0.068], ["Se", "6a", 0, 0, 0.2174], ["O", "18b", 0.0733, 0.2086, 0.2726]], "relaxed_in": "r²SCAN", "starting_structure": "a measured one from the Crystallography Open Database"}, "values": {"has_imaginary_modes": false, "highest_frequency_cm-1": 794, "optical_frequencies_at_gamma_cm-1": [47, 50, 50, 52, 57, 57, 60, 60, 63, 65, 65, 72, 72, 80, 82, 134, 134, 147, 156, 156, 180, 230, 230, 232, 232, 294, 308, 356, 366, 389, 389, 416, 416, 495, 495, 503, 503, 735, 739, 754, 756, 756, 758, 771, 771], "highest_longitudinal_frequency_at_gamma_cm-1": 794, "frequencies_at_zone_boundary_cm-1": {"q = (0, 1/2, 1)": [21, 34, 41, 43, 47, 48, 52, 53, 56, 61, 63, 63, 69, 70, 93, 98, 102, 107, 120, 144, 144, 154, 182, 188, 200, 202, 222, 225, 284, 289, 362, 372, 404, 412, 420, 422, 488, 494, 494, 507, 730, 744, 752, 756, 760, 762, 781, 782], "q = (1/2, 0, 1/2)": [28, 28, 35, 35, 45, 45, 53, 53, 59, 59, 61, 61, 65, 65, 75, 75, 102, 102, 142, 142, 150, 150, 186, 186, 207, 207, 232, 232, 291, 291, 365, 365, 400, 400, 420, 420, 494, 494, 506, 506, 740, 740, 756, 756, 764, 764, 778, 778], "q = (0, 0, 3/2)": [39, 39, 39, 39, 48, 48, 61, 61, 61, 61, 63, 63, 99, 99, 100, 100, 100, 100, 144, 144, 144, 144, 162, 162, 206, 206, 206, 206, 287, 287, 373, 373, 416, 416, 416, 416, 494, 494, 494, 494, 740, 740, 758, 758, 766, 766, 766, 766]}, "dispersion_cm-1": {"(ζ, 0, 0)": {"ζ = 0": [0, 0, 0, 47, 50, 50, 52, 57, 57, 60, 60, 63, 65, 71, 72, 73, 80, 82, 134, 134, 147, 156, 161, 180, 230, 231, 232, 234, 294, 308, 356, 366, 389, 392, 416, 416, 495, 501, 503, 514, 735, 739, 754, 756, 758, 771, 771, 791], "ζ = 3/4*": [32, 37, 37, 45, 45, 47, 55, 56, 57, 63, 63, 66, 74, 75, 83, 88, 102, 103, 132, 138, 152, 153, 179, 185, 198, 203, 221, 224, 285, 292, 363, 378, 402, 407, 421, 422, 490, 492, 498, 505, 732, 744, 754, 756, 764, 766, 775, 778], "ζ = 3/2": [21, 34, 41, 43, 47, 48, 52, 53, 56, 61, 63, 63, 69, 70, 93, 98, 102, 107, 120, 144, 144, 154, 182, 188, 200, 202, 222, 225, 284, 289, 362, 372, 404, 412, 420, 422, 488, 494, 494, 507, 730, 744, 752, 756, 760, 762, 781, 782]}, "(ζ, ζ, 0)": {"ζ = 0": [0, 0, 0, 47, 50, 50, 52, 57, 57, 60, 60, 63, 65, 71, 72, 73, 80, 82, 134, 134, 147, 156, 161, 180, 230, 231, 232, 234, 294, 308, 356, 366, 389, 392, 416, 416, 495, 501, 503, 514, 735, 739, 754, 756, 758, 771, 771, 791], "ζ = 1/3*": [19, 37, 39, 41, 46, 48, 52, 54, 56, 58, 62, 65, 67, 70, 85, 89, 93, 96, 128, 145, 148, 155, 183, 186, 206, 213, 224, 227, 284, 290, 361, 369, 404, 405, 417, 422, 490, 497, 499, 508, 732, 742, 753, 757, 760, 764, 777, 783], "ζ = 1/2": [21, 34, 41, 43, 47, 48, 52, 53, 56, 61, 63, 63, 69, 70, 93, 98, 102, 107, 120, 144, 144, 154, 182, 188, 200, 202, 222, 225, 284, 289, 362, 372, 404, 412, 420, 422, 488, 494, 494, 507, 730, 744, 752, 756, 760, 762, 781, 782]}, "(0, 0, ζ)": {"ζ = 0": [0, 0, 0, 47, 50, 50, 52, 57, 57, 60, 60, 63, 65, 65, 72, 72, 82, 87, 134, 134, 156, 156, 164, 180, 230, 230, 232, 232, 297, 308, 366, 387, 389, 389, 416, 416, 495, 495, 503, 503, 739, 745, 756, 756, 758, 771, 771, 794], "ζ = 3/4*": [28, 28, 44, 44, 45, 48, 56, 56, 56, 62, 64, 64, 73, 73, 87, 88, 88, 93, 137, 137, 163, 163, 163, 171, 206, 206, 227, 227, 287, 301, 363, 387, 398, 398, 421, 421, 490, 490, 503, 503, 733, 745, 754, 759, 759, 771, 771, 785], "ζ = 3/2": [39, 39, 39, 39, 48, 48, 61, 61, 61, 61, 63, 63, 99, 99, 100, 100, 100, 100, 144, 144, 144, 144, 162, 162, 206, 206, 206, 206, 287, 287, 373, 373, 416, 416, 416, 416, 494, 494, 494, 494, 740, 740, 758, 758, 766, 766, 766, 766]}}, "density_of_states": {"bin_width_cm-1": 40, "percent_of_modes": [6, 24, 7, 8, 4, 8, 0, 4, 0, 5, 7, 0, 8, 0, 0, 0, 0, 0, 9, 8]}, "mean_frequency_cm-1": 290, "mean_frequency_by_element_cm-1": {"Ag": 89, "N": 523, "Se": 307, "O": 408}, "debye_temperature_of_the_mean_frequency_K": 556, "widest_gap_cm-1": 216, "branch_groups": [{"branches": 18, "range_cm-1": [0, 107], "kinetic_energy_percent": {"Ag": 83}}, {"branches": 6, "range_cm-1": [120, 188], "kinetic_energy_percent": {"O": 51, "Ag": 23, "Se": 23}}, {"branches": 4, "range_cm-1": [198, 234], "kinetic_energy_percent": {"O": 50, "Se": 28, "Ag": 20}}, {"branches": 2, "range_cm-1": [283, 308], "kinetic_energy_percent": {"O": 72, "Ag": 20}}, {"branches": 6, "range_cm-1": [356, 423], "kinetic_energy_percent": {"O": 77, "Se": 13}}, {"branches": 4, "range_cm-1": [488, 514], "kinetic_energy_percent": {"N": 79, "O": 12}}, {"branches": 2, "range_cm-1": [730, 745], "kinetic_energy_percent": {"N": 77, "O": 13, "Se": 10}}, {"branches": 6, "range_cm-1": [752, 794], "kinetic_energy_percent": {"O": 80, "Se": 16}}], "zero_point_energy_meV_per_atom": 53.9, "vibrational_free_energy_meV_per_atom": {"50 K": 53, "100 K": 48, "200 K": 28, "298 K": 0, "600 K": -124, "1000 K": -344}, "vibrational_entropy_J_per_K_mol_atoms": {"50 K": 6.2, "100 K": 13.3, "200 K": 23.7, "298 K": 31.2, "600 K": 46.6, "1000 K": 58.8}, "isochoric_heat_capacity_J_per_K_mol_atoms": {"50 K": 8.2, "100 K": 12.5, "200 K": 17.4, "298 K": 20.2, "600 K": 23.4, "1000 K": 24.3}, "isochoric_specific_heat_at_298_K_J_per_g_K": 0.347, "mean_on_site_force_constant_N_per_m": {"Ag": 91, "N": 253, "Se": 730, "O": 214}, "rms_displacement_along_one_axis_at_298_K_Å": {"Ag": 0.159, "N": 0.133, "Se": 0.111, "O": 0.146}, "rms_displacement_along_one_axis_at_0_K_Å": {"Ag": 0.051, "N": 0.06, "Se": 0.039, "O": 0.067}, "rms_displacement_by_axis_at_298_K_Å": {"Ag": {"c": 0.158, "perpendicular to c": 0.159}, "N": {"c": 0.122, "perpendicular to c": 0.137}, "Se": {"c": 0.117, "perpendicular to c": 0.108}, "O": {"c": 0.162, "perpendicular to c": 0.137}}}, "ground_state": {"method": "r²SCAN", "program": "dft", "energy_above_hull_meV_per_atom": 327, "magnetic_order": "none"}, "notes_on_the_results": {"notes": ["For the interpolation, each force constant, apart from the dipoles' part, which is summed by Ewald's method, is shared among its pair's periodic images, with weights that fall as the seventh power of their distance, and the shares are then adjusted to meet Born and Huang's conditions of rotational invariance and zero stress. That leaves the modes at the superlattice's own wavevectors as they were calculated.", "The zone's boundary is listed only where a wave doubles the cell. The softest mode there has 68% of its kinetic energy on Ag, 17% on Se and 10% on O.", "The dispersion's lines are in the reciprocal axes of the conventional cell, and run from Γ up to the wave that doubles the primitive cell. A point with * is interpolated, which is least sure for the lowest branches, and can make a real mode imaginary, or an imaginary one real. At ζ = 0 the longitudinal modes have their shift for that direction."]}, "run_times": {"this_property": ["r²SCAN single point (16 atoms, 256 k-points): 40 s on 4 vCPUs (AMD EPYC).", "r²SCAN single point, 72 runs: from 23 s (16 atoms, 256 k-points) to 1.7 min (32 atoms, 128 k-points) on 16 vCPUs (AMD EPYC), summing to 82 min.", "r²SCAN DFPT permittivity and Born charges with their ground state (16 atoms, 108 k-points, further k-points of its own for the field's response): 73 s on 16 vCPUs (AMD EPYC).", "phonopy, phonon spectrum and thermal properties from given force constants (16 atoms): 3 s on 4 vCPUs (AMD EPYC).", "phonopy, phonon spectrum and thermal properties from given force constants (16 atoms): 16 s on 1 vCPU (Intel Xeon).", "phonopy, phonon density of states from given force constants (16 atoms): 4 s on 1 vCPU (Intel Xeon).", "phonopy, phonon dispersion from given force constants (16 atoms): 1 s on 1 vCPU (Intel Xeon).", "Together these used 22 vCPU-hours."]}}